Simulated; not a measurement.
{"molecule": "OsOCl3", "what": "The cross section and rate for the ionisation of trichlorooxoosmium by electrons, with its polarisability, in the gas", "formula": "Cl3OOs", "about": "Each species is calculated as one molecule in vacuum, in its lowest form found. Molecules are chosen to fill series, and some have never been made.", "series": ["The ions of MOCl3, in the gas", "The ions of OsOClₙ, in the gas"], "method": {"structure": "The lowest form found of the neutral, a doublet, from starts that the learned potential OrbMol-v2 proposed. It was relaxed in ωB97X-D3(BJ), in PySCF.", "cross_section": "The binary-encounter-Bethe (BEB) model of Kim and Rudd (Phys. Rev. A 50, 3954), a formula with no fitted constant, on the binding and kinetic energies of Hartree–Fock orbitals from PySCF 2.15.1. Those are in def2-TZVP. The level with the largest share (92%) of the orbital that ωB97X-D3(BJ)'s ion lacks is moved to ωB97M-V's vertical ionisation energy, as is any that lies above that, and the others keep Hartree–Fock's energies, which are often too deep. The rates depend strongly on those levels, so they're rougher than the peak. It's the total over all the ions that a collision gives, but leaves out excitation followed by autoionisation. Orbitals of like energies are listed together. Atoms beyond Ne have that basis uncontracted, and SBKJC core potentials, after Huo and Kim (Chem. Phys. Lett. 319, 576). Ionisation from those cores is left out.", "on_G₀W₀'s_levels": "The same sum, on ωB97X-D3(BJ)'s orbitals in that basis, with their binding energies from PySCF's G₀W₀ (density-fitted, by analytic continuation), and with no level moved. Each estimates a band of the photoelectron spectrum, without spin–orbit coupling, though beyond about 20 eV a real band often breaks up into satellites. Levels that DFT puts deeper than 40 eV only keep DFT's energies, and are marked so. A level's make-up is Löwdin's, in the free atoms' orbitals. Each spin has levels of its own, which only roughly stand for the ion's multiplets.", "dipole_and_polarisability": "ωB97M-V without its VV10 term, in PySCF, with all electrons in x2c-TZVPPall and diffuse functions. The polarisability is the electronic part alone, from the dipole in small static fields."}, "checks_against_measurements": ["On 1 measured peak cross section of a transition metal's compound, BEB on Hartree–Fock's levels is off by 0.30 Å² (2.0%), but that is too few to judge. BEB on G₀W₀'s levels is off by 9.7%.", "The rates, and the cross sections away from the peak, aren't checked.", "On 23 measured first photoelectron bands of transition metals' compounds (mostly closed shells), G₀W₀ is off by a mean of 0.25 eV (2.6%) and at most 0.7 eV, which passes the limit of 5% that was set beforehand. Their deeper levels aren't checked.", "On 16 measured polarisabilities (of hydrides, halides, three metallocenes and OsO4), ωB97M-V is off by a mean of 0.31 Å³ (3.6%), which passes the limit of 6% that was set beforehand, as do its trends. It had no case like this one, so this counts as unchecked."], "vertical_ionisation_energy_eV": {"ωB97M-V": 9.67, "PBE0-D3(BJ)": 9.38, "r²SCAN-D4": 9.07, "B2GP-PLYP-D3(BJ)": 9.25, "CCSD(T)": 9.44}, "Hartree–Fock_orbitals_[binding_eV,kinetic_eV,electrons]": [[11.3, 44.2, 1, "moved to the ionisation energy"], [11.7, 44.2, 2], [12.7, 28.3, 1], [12.8, 25.3, 2], [13.2, 27.4, 2], [13.5, 26.1, 1], [14.1, 26.3, 3], [14.5, 33.2, 1], [14.9, 31.9, 2], [15.0, 34.7, 1], [15.8, 28.0, 1], [16.1, 25.8, 1], [16.8, 39.9, 4], [17.6, 44.6, 1], [18.2, 63.0, 1], [18.6, 63.6, 1], [18.7, 50.6, 1], [19.6, 54.7, 1], [30.0, 16.1, 4], [30.6, 15.5, 2], [35.9, 80.7, 1], [37.4, 83.3, 1], [66.2, 56.9, 2], [67.7, 56.4, 3], [68.7, 56.0, 1], [112.5, 42.8, 2], [562.7, 794.7, 2]], "BEB_cross_section_Å²": {"10 eV": 0.0187, "12 eV": 0.157, "15 eV": 1.11, "20 eV": 4.14, "30 eV": 8.76, "50 eV": 12.8, "70 eV": 13.8, "100 eV": 13.6, "200 eV": 11.1, "500 eV": 6.59, "1000 eV": 4.02}, "its_peak": {"eV": 80, "Å²": 13.9}, "BEB_rate_coefficient_for_Maxwellian_electrons_m³_per_s": {"kT = 2 eV": {"value": 1.7e-16, "with_the_methods'_highest_and_lowest_ionisation_energies": [1.7e-16, 2e-16]}, "kT = 3 eV": {"value": 1.8e-15, "with_the_methods'_highest_and_lowest_ionisation_energies": [1.8e-15, 1.9e-15]}, "kT = 5 eV": {"value": 1.4e-14, "with_the_methods'_highest_and_lowest_ionisation_energies": [1.4e-14, 1.5e-14]}, "kT = 10 eV": {"value": 8.5e-14, "with_the_methods'_highest_and_lowest_ionisation_energies": [8.5e-14, 8.7e-14]}}, "on_G₀W₀'s_levels": {"G₀W₀_levels_[binding_eV,kinetic_eV,electrons,make-up]": [[9.4, 47.6, 1, "49% Cl 3p, 46% Os 5d"], [9.7, 49.0, 2, "48% Cl 3p, 42% Os 5d"], [11.8, 26.3, 3, "97% Cl 3p"], [12.0, 28.0, 1, "92% Cl 3p"], [12.4, 27.4, 2, "92% Cl 3p"], [13.0, 28.2, 3, "83% Cl 3p"], [13.4, 33.8, 3, "71% Cl 3p, 25% O 2p"], [14.0, 31.5, 1, "65% Cl 3p, 22% Os 5d"], [14.3, 34.7, 2, "51% Os 5d, 47% Cl 3p"], [14.5, 28.9, 1, "66% Cl 3p"], [14.8, 27.1, 1, "72% Cl 3p"], [15.0, 32.3, 1, "59% Cl 3p, 31% Os 5d"], [15.4, 48.2, 1, "43% O 2p, 40% Os 5d"], [16.0, 47.5, 2, "40% Os 5d, 39% O 2p"], [16.0, 52.3, 1, "46% O 2p, 44% Os 5d"], [16.1, 62.7, 2, "54% O 2p, 30% Os 5d"], [25.4, 16.4, 4, "92% Cl 3s"], [25.8, 15.7, 2, "86% Cl 3s"], [30.5, 83.2, 2, "80% O 2s"], [59.5, 56.9, 4, "99% Os 5p", "DFT's"], [60.9, 56.2, 2, "96% Os 5p", "DFT's"], [100.6, 43.6, 2, "98% Os 5s", "DFT's"], [526.0, 793.9, 2, "100% O 1s", "DFT's"]], "BEB_cross_section_Å²": {"10 eV": 0.064, "12 eV": 0.431, "15 eV": 2.18, "20 eV": 6.14, "30 eV": 11.4, "50 eV": 15.8, "70 eV": 16.7, "100 eV": 16.2, "200 eV": 12.9, "500 eV": 7.59, "1000 eV": 4.61}, "its_peak": {"eV": 74, "Å²": 16.7}, "BEB_rate_coefficient_for_Maxwellian_electrons_m³_per_s": {"kT = 2 eV": 3.4e-16, "kT = 3 eV": 3.1e-15, "kT = 5 eV": 2.1e-14, "kT = 10 eV": 1.1e-13}, "agreement": "Its first level, at 9.43 eV, is 2% below ωB97M-V's vertical ionisation energy without its spin–orbit shift. Its peak is 20% above that on Hartree–Fock's levels, and its rate at kT = 3 eV is 70% above theirs."}, "in_ωB97M-V": {"dipole_moment_D": 1.01, "mean_polarisability_Å³": 13.1}, "atoms_in_ωB97X-D3(BJ)_Å": "Os 0.000 0.000 0.000; O -1.561 -0.414 0.358; Cl 0.995 0.959 1.757; Cl 0.352 1.699 -1.384; Cl 1.500 -1.620 -0.224", "run_times": ["ωB97X-D3(BJ) relaxations of a neutral species, with its vibrations, and its single points in four functionals and with spin–orbit coupling, and its ions at that structure, its Hartree–Fock orbitals and its dipole in small fields, in PySCF (5 atoms): 1,205 s on 8 vCPUs (AMD EPYC).", "ωB97X-D3(BJ) single points of a neutral and its cation, with the neutral's Hartree–Fock orbitals and G0W0 levels, in PySCF (5 atoms): 142 s on 4 vCPUs (AMD EPYC)."]}